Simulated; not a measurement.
{"formula": "ZnSeO4", "space_group": "I-4", "property": "electric field gradients and quadrupole couplings", "method": {"name": "r²SCAN", "program": "dft", "known_error": "In our tests on 74 crystals, 83 quadrupole couplings of various elements lay typically 10% from the measured ones, and within 25% four times in five, though small ones can be far off."}, "notes": ["The gradients are for atoms at rest. Vzz is the tensor's principal value of largest size. A coupling is the size of eQVzz/h, for the isotope's tabulated quadrupole moment Q (Stone, IAEA, INDC(NDS)-0833, 2021).", "The remaining notes are on the crystal's structure and ground state.", "The gap in r²SCAN is typically 20 to 30% too narrow, by our tests."], "caution": "The crystal's structure or ground state is in some doubt; see the notes after the results.", "structure": {"cell": {"a": 5.177, "c": 7.487}, "sites": [["Zn", "2a", 0, 0, 0], ["Se", "2c", 0, 0.5, 0.25], ["O", "8g", 0.1564, 0.2862, 0.1283]], "relaxed_in": "r²SCAN", "starting_structure": "a calculated one from the Alexandria database"}, "values": {"sites": {"Zn": {"Vzz_1e21_V_per_m2": 2.26, "asymmetry": 0.0, "Vzz_axis": "along c", "isotope": "67Zn", "quadrupole_coupling_size_MHz": 6.66, "highest_NQR_line_MHz": 2.0}, "Se": {"Vzz_1e21_V_per_m2": -0.85, "asymmetry": 0.0}, "O": {"Vzz_1e21_V_per_m2": 17.4, "asymmetry": 0.25, "isotope": "17O", "quadrupole_coupling_size_MHz": 10.8, "highest_NQR_line_MHz": 3.2}}}, "ground_state": {"method": "r²SCAN", "program": "dft", "energy_above_hull_meV_per_atom": 27, "magnetic_order": "none"}, "notes_on_the_results": {"notes": ["The remaining notes are on the crystal's structure and ground state.", "The crystal lies 27 meV per atom above another structure of this formula, one from the Materials Project in space group Pnma."]}, "run_times": {"this_property": ["r²SCAN single point with electric field gradients (6 atoms, 7×7×7 k-mesh): 9 s on 4 vCPUs (AMD EPYC)."]}}